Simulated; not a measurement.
{"property": "core-level binding energies and their shifts (XPS)", "surface": "Si(100)-(2×1), with one H on each dimer atom", "species": "XeF2 (xenon difluoride), after a reaction on the surface. It is split into Xe (with no bond to the surface) and 2 × F (bonded to the surface's Si). Within the adsorbate 2 Xe–F bonds opened. Within the slab 1 Si–Si bond opened.", "structure_from": "r²SCAN+rVV10 in our DFT code relaxed it, after a search with a learned potential. That search was for the whole adsorbate and met this product on the way, so other products may lie lower, and the barrier to it wasn't calculated. In that functional it lies at -6.60 eV from the clean slab and the free adsorbate.", "series": ["Core levels of the products of the adsorption of fluorinating gases on Si(100)-(2×1), with one H on each dimer atom, changing the gas", "Core levels of the products of the adsorption of XeF2 on H-ended (100) faces, changing the semiconductor", "Core levels of the products of the adsorption of XeF2 on H-ended Si, changing the face", "Core levels of the products of the adsorption of XeF2 on the metals, nitrides and oxides that meet in selective deposition, changing the surface", "Core levels of the products of the adsorption of XeF2 on Si(100), changing how the surface is ended"], "slab": "The slab was cut from the bulk crystal, with 7 atomic layers and an H-capped back. The lowest 2 layers and their H are held. Here its cell has 56 Si, 24 H, Xe and 2 F in all, on 1.18 nm², which makes 0.85 of the added species per nm². This is the flat monohydride, whereas a wafer that was last cleaned in HF is rougher and richer in H.", "definition": "A binding energy is the energy that takes one electron out of that atom's core shell, with the other electrons relaxed and the nuclei held, as in the main line of an X-ray photoelectron spectrum (XPS). It counts from the clean face's vacuum level, with the substrate's own lines held where they are on the clean face, as spectra are aligned in practice. A measured spectrum counts from the sample's Fermi level, and so lies several eV lower, so it's the distances between the lines here, the substrate's included, that compare with one. A shift is this line less the other, so that a positive one is a higher binding energy. Its initial-state part is the change in the depth of the shell's Kohn–Sham level without a hole, and its final-state part is the rest, which is negative where the hole is better screened. Satellites, multiplets and vibrations are left out.", "method": "Plane-wave PAW DFT in VASP 6.6.1, in r²SCAN, HSE06 and PBEsol, all on that one structure, with a cutoff of 450 eV, real-space projectors, Gaussian smearing of 0.05 eV, a shifted 2×2 mesh, and the Coulomb kernel cut off across the vacuum. The PAW files are Si_GW, H, Xe_GW and F. Each energy is the difference of two self-consistent total energies, with and without the hole (ΔSCF). The hole is spherical and has no spin, and the rest of the core is frozen. The runs have no spin. The electron leaves the slab. Our own classical correction turns the thin slab, with a hole in every cell, into a thick solid with one hole. It treats the hole as a charge in a layered dielectric (after Komsa and Pasquarello, Phys. Rev. Lett. 110, 095505, 2013), whose permittivity is the slab's own answer to a field in r²SCAN. With a hole the bands' fillings are held, with few or no empty bands, so VASP's warnings of too few bands and of their order are expected. The energy is minimised until a step gains under 3 meV, or for at most 16 steps (twice, if those still gain over 30), in PBEsol from the ground state's orbitals, and then in each other functional from the last one's. That aims at the state which grows out of the ground state, though where the hole pulls an empty level down, electrons can drift into it. HSE06 took one point of that mesh, plus r²SCAN's change from there to the whole mesh. Charges are Bader's, from critic2, and count the hole's own. They're only a rough guide to a shift, since a hole makes its atom's basin swell, and the border between two atoms of one element moves easily. So a species' gain of Bader electrons overstates what the hole draws from the slab, most of all where its atom is bonded to the surface. A bond here is a distance within about 0.4 Å of the sum of two covalent radii.", "scale": "The calculation gives only differences, so each functional is made to match one measured line of each element, which no shift depends on: F 1s at 694.31 eV in HF gas (as given by Beach, 1985); Xe 3d5/2 at 676.7 eV in Xe gas (as given by Schippers et al., 2014); Si 2p3/2 at 107.1 eV in SiH4 gas (our estimate from the 107.3 eV that Ozaki et al., 2016 give for Si 2p, which we take for the doublet's centre).", "known_errors": "Our lab check was on bare and ended faces of Si, Ge, diamond and SiC, small organic molecules on Si and Ge, and bare III–V faces. r²SCAN missed 31 measured shifts between two lines of one element in one sample by 0.12 eV on average, or 25% of their mean size (HSE06 by 0.12 eV and PBEsol by 0.14 eV), and by 0.6 at most, and had the right sign in 24 of the 25 of 0.2 eV or more. It missed 6 distances between lines of unlike elements by 0.17 eV on average, or 0.06% (HSE06 by 0.16 eV and PBEsol by 0.24 eV), and by 0.3 at most. In a change of those from one species or surface to another it missed by 0.23 eV, or 25% of the changes' mean size. That met our own marks. It had no case like this one, with such a species on this sort of substrate, so these values' errors may be larger. On the molecules by which we chose the PAW files, r²SCAN's shifts differed on average from those of all-electron PySCF, whose whole core relaxes, by 0.03 eV for F (3%; 8 molecules; 0.01 eV in the final-state part alone), 0.04 eV for Xe (1%; 2 molecules; 0.05 eV in the final-state part alone) and 0.18 eV for Si (7%; 6 molecules; 0.11 eV in the final-state part alone). In tests on a few insulators and semiconductors, a line moved by 0.03 eV on average and 0.16 at most with the holes twice as far apart, at the same coverage (21 holes, in PBEsol); by 0.03 eV on average and 0.10 at most with a thicker slab (9 holes, in PBEsol); by 0.01 eV on average and 0.08 at most with a finer k-mesh (15 holes, in PBEsol); by 0.03 eV on average and 0.13 at most with a cutoff of 600 eV and exact projectors (9 holes, in r²SCAN). No shift of a surface species from a free molecule was checked against measurements, and such a one also has the error of the face's vacuum level. The lines are for this coverage, and include the field of the species in the other cells. In three PBEsol tests outside metals, a quarter of the coverage moved a line by 0.14 to 0.37 eV, or 14 to 27% of the species' change to the vacuum level. A line also depends on its structure: bonds 0.02 Å shorter moved one molecule's Hf 4f by 0.22 eV.", "substrate": {"about": "Its own lines are of a hole on one atom near the clean slab's middle, which is only 4 Å under its outermost atoms, moved by their initial-state shifts to the mean of that element's atoms there.", "binding_energy_eV": {"Si 2p3/2": {"r²SCAN": 103.85, "HSE06": 103.91, "PBEsol": 103.99}}, "standard_deviation_of_those_atoms'_levels_in_r²SCAN_eV": {"Si": 0.17}, "electronic_permittivity_in_the_slab's_middle_in_r²SCAN": 11.1, "change_of_the_vacuum_level_from_the_clean_face's_in_r²SCAN_eV": 0.22}, "lines": [{"line": "F 1s", "atom": "F1", "which_is": "F, bonded to Si of the surface", "atoms_like_it_with_itself": 2, "bond_lengths_ang": {"surface Si": [1.62]}, "height_over_the_clean_face's_outermost_heavy_atom_ang": 0.7, "binding_energy_eV": {"r²SCAN": 690.27, "HSE06": 690.16, "PBEsol": 690.2}, "shifts": [{"from": "free XeF2's F bonded to Xe", "eV": {"r²SCAN": -1.08, "HSE06": -1.06, "PBEsol": -1.26}, "initial-state_part_in_r²SCAN_eV": 0.16, "final-state_part_in_r²SCAN_eV": -1.24}], "in_r²SCAN": {"bader_charge_without_and_with_the_hole_e": [-0.88, -0.07], "species'_gain_of_bader_electrons_with_the_hole": 0.17, "correction_for_the_hole's_images_already_included_eV": 2.51}}, {"line": "Xe 3d5/2", "atom": "Xe2", "which_is": "Xe (which has no bond to the surface)", "atoms_like_it_with_itself": 1, "height_over_the_clean_face's_outermost_heavy_atom_ang": 3.4, "binding_energy_eV": {"r²SCAN": 675.15, "HSE06": 675.13, "PBEsol": 675.11}, "shifts": [{"from": "free XeF2's Xe bonded to 2 F", "eV": {"r²SCAN": -4.47, "HSE06": -4.7, "PBEsol": -4.37}, "initial-state_part_in_r²SCAN_eV": -3.34, "final-state_part_in_r²SCAN_eV": -1.13}], "in_r²SCAN": {"bader_charge_without_and_with_the_hole_e": [0.01, 0.97], "species'_gain_of_bader_electrons_with_the_hole": 0.06, "correction_for_the_hole's_images_already_included_eV": 3.23}}, {"line": "Si 2p3/2", "atom": "Si3", "which_is": "surface Si bonded to H and 2 Si, and to F of the species", "atoms_like_it_with_itself": 2, "bond_lengths_ang": {"H": [1.48], "Si": [2.35, 2.35], "species F": [1.62]}, "height_over_the_clean_face's_outermost_heavy_atom_ang": 0.1, "binding_energy_eV": {"r²SCAN": 105.23, "HSE06": 105.27, "PBEsol": 105.2}, "shifts": [{"from": "the substrate's own line", "eV": {"r²SCAN": 1.38, "HSE06": 1.36, "PBEsol": 1.2}, "initial-state_part_in_r²SCAN_eV": 0.65, "final-state_part_in_r²SCAN_eV": 0.73}], "in_r²SCAN": {"bader_charge_without_and_with_the_hole_e": [1.36, 0.46], "range_of_the_like_atoms'_initial-state_shifts_from_this_one_eV": [0.0, 0.08], "correction_for_the_hole's_images_already_included_eV": 2.39}}], "agreement_of_the_functionals": {"shifts_whose_sign_they_agree_on": 3, "shifts_whose_sign_they_disagree_on": 0, "their_mean_span": "0.24 eV, or 10% of the shifts' mean size"}, "clean_face's_top_atoms'_binding_energies_in_r²SCAN_eV": ["Si bonded to H and 3 Si, 0.0 Å deep: 104.12", "Si bonded to 4 Si, 1.2 Å deep: 103.87"], "structure": {"about": "In Å, with z along the outward normal. The atoms with lines are numbered, and the rest of the species and the slab's nearest atoms follow.", "cell_ang": [[10.872, 0.0, 0.0], [0.0, 10.872, 0.0], [0.0, 0.0, 23.0]], "atoms": ["F1 0.00 0.00 0.00", "Xe2 -1.72 -1.30 2.73", "Si3 1.04 -1.09 -0.61", "F 3.34 -3.40 0.72", "H 1.68 -1.73 0.57", "Si 3.98 -4.04 -0.62", "Si 2.52 0.16 -1.93", "Si -0.23 -2.57 -1.91", "H 4.98 -5.04 -0.14", "H -1.80 1.75 0.72", "Si -2.13 2.07 -0.69", "Si 2.40 -5.21 -1.91", "Si 5.15 -2.47 -1.92", "H -1.50 -4.03 0.70", "H -4.48 -1.03 0.71", "Si -0.34 2.99 -1.91"]}, "run_times": ["the ground state of a slab in VASP, in PBEsol and then r²SCAN, with its answer to a field (83 atoms): 391 s on 16 vCPUs (AMD EPYC).", "the ground state of a slab in VASP, in PBEsol and then r²SCAN and then HSE06 (83 atoms): 832 s on 16 vCPUs (AMD EPYC).", "a core hole of a slab in VASP, in PBEsol and then r²SCAN, 3 runs (83 atoms): 176 to 281 s each on 16 vCPUs (AMD EPYC, Intel Xeon).", "a core hole of a slab in VASP, in PBEsol and then r²SCAN and then HSE06, 3 runs (83 atoms): 351 to 404 s each on 16 vCPUs (AMD EPYC)."]}